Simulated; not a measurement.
{"formula": "TlBr2Cl", "space_group": "Pnna", "property": "orbital make-up of the electronic states", "method": {"name": "r²SCAN+rVV10, with Löwdin's projections of the states", "program": "our DFT code", "known_error": "In our tests on 61 crystals, our DFT code and VASP agreed within 0.05 eV on a centre and 1 point on a share nine times in ten, but another choice of orbitals often changes a share by 10 to 60% of itself, and typically moves a centre by 0.1 eV, or by 0.3 for an early metal's d and 0.7 for a metal's p."}, "notes": ["Our DFT code projects the states on free atoms' orbitals, made orthogonal by Löwdin's method, and our own script averages over energy, so counts and shares are approximate.", "A shell's centre is the mean energy of the middle 80% of its filled states, over all its element's atoms, and its marks are the means around their 10% and 90% points. Its count includes its share of the bonds, so a formally empty shell has one too.", "Energies are from the valence-band top, and states are counted down to −17 eV. A shell may have gaps between its marks, so its centre is a mean and needn't be a level. Weight in a distant band can pull a mark far out, and the centre too.", "The shares of the highest filled and the lowest empty state are means over any states that are degenerate with them. Those within 0.3 eV can differ, since a flatter band nearby can outweigh that state.", "The rest of the states lies in shells that aren't named, such as most elements' outer s, or in no orbital, as between the atoms.", "These states are calculated without spin–orbit coupling, which would split Br 4p and Tl 6p.", "The remaining notes are on the crystal's structure and ground state.", "The gap of a halide in r²SCAN+rVV10 is typically 25 to 35% too narrow, by our tests."], "values": {"filled_shells": {"Tl 6s": {"electrons_per_atom": 1.1, "centre_eV": -5.61, "lower_mark_eV": -10.8, "upper_mark_eV": -4.7}, "Tl 6p": {"electrons_per_atom": 1.4, "centre_eV": null, "lower_mark_eV": null, "upper_mark_eV": -1.6}, "Br 4p": {"electrons_per_atom": 5.2, "centre_eV": -1.27, "lower_mark_eV": -3.5, "upper_mark_eV": -0.2}, "Cl 3p": {"electrons_per_atom": 5.4, "centre_eV": -1.55, "lower_mark_eV": -3.7, "upper_mark_eV": -0.5}}, "shares_within_0.3_eV_of_the_valence_band_top_percent": {"Br 4p": 89, "Cl 3p": 9, "the rest": 1}, "shares_within_0.3_eV_of_the_conduction_band_bottom_percent": {"Br 4p": 47, "Tl 6s": 41, "Cl 3p": 7, "the rest": 4}, "shares_of_the_highest_filled_state_percent": {"Br 4p": 93, "Cl 3p": 6, "the rest": 1}, "shares_of_the_lowest_empty_state_percent": {"Br 4p": 45, "Tl 6s": 43, "Cl 3p": 7, "the rest": 5}}, "structure": {"cell": {"a": 6.679, "b": 6.23, "c": 11.472}, "sites": [["Tl", "4c", 0.25, 0, 0.0956], ["Br", "8e", 0.0753, 0.2498, 0.9142], ["Cl", "4d", 0.0712, 0.25, 0.25]], "relaxed_in": "r²SCAN+rVV10", "starting_structure": "a calculated one from the Alexandria database"}, "ground_state": {"method": "r²SCAN+rVV10", "program": "our DFT code", "energy_above_hull_meV_per_atom": 11, "magnetic_order": "none"}, "notes_on_the_results": {"notes": ["Part of Tl 6p lies far down, among the s bands, which pull its lower mark down to −14.1 eV, and can pull its centre too, which comes out at −6.20 eV, so neither is given as a value."]}, "run_times": {"this_property": ["Our DFT code, r²SCAN+rVV10 single point with density of states (16 atoms, 48 k-points, 405-point k-mesh for the density of states): 44 s on 16 vCPUs (Intel Xeon)."]}}